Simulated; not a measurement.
{"formula": "SrO", "space_group": "Fm-3m", "property": "Bader charges", "method": {"name": "r²SCAN, with Bader's analysis of the density", "program": "our DFT code", "known_error": "In our tests on over 100 crystals, our DFT code's and VASP's mean charges of an element differed by 0.01 e in the median, and by about 0.3 e at most, in perchlorates, where our DFT code's match a calculation with all the electrons."}, "notes": ["A Bader charge is not an oxidation state: in a salt it's usually smaller, and in an alloy it also counts how the atoms share the space.", "Our own script averages the atoms' charges, and gives any maximum of the density on a bond between two like atoms of a non-metal or metalloid to those atoms.", "The remaining notes are on the crystal's structure and ground state.", "The gap in r²SCAN is typically 20 to 30% too narrow, by our tests."], "caution": "The crystal's structure or ground state is in some doubt; see the notes after the results.", "values": {"mean_charges_e": {"Sr": 1.53, "O": -1.53}, "mean_basin_volumes_Å3": {"Sr": 17.0, "O": 17.3}}, "structure": {"cell": {"a": 5.16}, "sites": [["Sr", "4a", 0, 0, 0], ["O", "4b", 0.5, 0.5, 0.5]], "relaxed_in": "r²SCAN", "starting_structure": "a measured one from the Crystallography Open Database"}, "ground_state": {"method": "r²SCAN", "program": "our DFT code", "energy_above_hull_meV_per_atom": 0, "magnetic_order": "none"}, "notes_on_the_results": {"notes": ["The remaining notes are on the crystal's structure and ground state.", "Learned potentials relaxed some other structures of this formula and put them higher, and DFT didn't calculate them, so one may still be lower."]}, "run_times": {"this_property": ["Our DFT code, r²SCAN single point with Bader charges (2 atoms, 10×10×10 k-mesh): 3 s on 4 vCPUs (AMD EPYC)."]}}